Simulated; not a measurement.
{"formula": "Pt5HgP", "space_group": "P4/mmm", "property": "orbital make-up of the electronic states", "method": {"name": "r²SCAN, with Löwdin's projections of the states", "program": "our DFT code", "known_error": "In our tests on 61 crystals, our DFT code and VASP agreed within 0.05 eV on a centre and 1 point on a share nine times in ten, but another choice of orbitals often changes a share by 10 to 60% of itself, and typically moves a centre by 0.1 eV, or by 0.3 for an early metal's d and 0.7 for a metal's p."}, "notes": ["Our DFT code projects the states on free atoms' orbitals, made orthogonal by Löwdin's method, and our own script averages over energy, so counts and shares are approximate.", "A shell's centre is the mean energy of the middle 80% of its filled states, over all its element's atoms, and its marks are the means around their 10% and 90% points. Its count includes its share of the bonds, so a formally empty shell has one too.", "Energies are from the Fermi level, and states are counted down to −12 eV, or −17 for Hg 5d and P 3p. A shell may have gaps between its marks, so its centre is a mean and needn't be a level. Weight in a distant band can pull a mark far out, and the centre too.", "Densities of states are of both spins, and are converged to about 5%, except beside narrow peaks and in dips. Those at the Fermi level are averaged over about 0.1 eV, so beside a steep edge they take in its tail.", "The rest of the states lies in shells that aren't named, such as most elements' outer s, or in no orbital, as between the atoms. Most metals' empty p shells aren't projected on, so their neighbours' counts and shares take in part of that weight.", "These states are calculated without spin–orbit coupling, which would split Hg 5d and Pt 5d."], "structure": {"cell": {"a": 3.934, "c": 7.196}, "sites": [["Pt", "1a", 0, 0, 0], ["Pt", "4i", 0, 0.5, 0.3028], ["Hg", "1c", 0.5, 0.5, 0], ["P", "1b", 0, 0, 0.5]], "relaxed_in": "r²SCAN", "starting_structure": "a calculated one from the Materials Project"}, "values": {"filled_shells": {"Pt 5d": {"electrons_per_atom": 9.0, "centre_eV": -3.11, "lower_mark_eV": -6.0, "upper_mark_eV": -0.9}, "Hg 5d": {"electrons_per_atom": 9.9, "centre_eV": -7.3, "lower_mark_eV": -7.9, "upper_mark_eV": -4.7}, "P 3p": {"electrons_per_atom": 3.4, "centre_eV": -6.24, "lower_mark_eV": -8.2, "upper_mark_eV": -1.4}}, "states_at_the_fermi_level_per_eV_per_atom": 0.39, "mean_states_per_eV_per_atom_in_ranges_from_the_fermi_level": {"−1.5 to 0 eV": 1.0, "−0.3 to 0 eV": 0.59, "0 to 0.3 eV": 0.26, "0 to 1.5 eV": 0.26}, "shares_at_the_fermi_level_percent": {"Pt 5d": 76, "P 3p": 7, "Hg 5d": 1, "the rest": 16}, "states_at_the_fermi_level_per_eV_per_atom_of_its_element": {"Pt 5d": 0.42, "Hg 5d": 0.031, "P 3p": 0.18}}, "ground_state": {"method": "r²SCAN", "program": "our DFT code", "energy_above_hull_meV_per_atom": 0, "magnetic_order": "none"}, "notes_on_the_results": {"notes": ["Within 1.5 eV of the Fermi level the density of states, per eV and atom and averaged over about 0.1 eV, is highest (1.65) at −1.45 eV. Within 1.5 eV of the Fermi level it is lowest (0.18) at +0.65 eV."]}, "run_times": {"this_property": ["Our DFT code, r²SCAN single point with density of states (7 atoms, 405 k-points, 2,601-point k-mesh for the density of states): 29 s on 4 vCPUs (AMD EPYC)."]}}